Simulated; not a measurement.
{"formula": "Na2MnGa2O6", "space_group": "C2/m", "property": "band gap", "method": {"name": "HSE06, without phonons or spin–orbit coupling", "program": "dft", "known_error": "In our tests on 44 magnetic insulators of 3d metals, HSE06 missed the measured gap, mostly an edge of absorption, by 0.7 eV on average, and was usually too wide."}, "notes": ["Whether the gap is direct is judged in the zone of the magnetic cell, which is twice as large as the crystal's primitive cell and folds its bands.", "Excitations within a partly filled d shell can absorb light far below this gap.", "The remaining notes are on the crystal's structure and ground state.", "r²SCAN+U can choose the wrong magnetic order, or give one to a crystal that really has none."], "values": {"band_gap_eV": 4.22, "gap_type": "indirect", "least_direct_gap_eV": 4.37, "sizes_of_the_largest_moments_within_atomic_spheres_μB": {"Mn": 2.71}}, "structure": {"cell": {"a": 5.077, "b": 8.723, "c": 5.696, "beta": 107.34}, "sites": [["Na", "4g", 0, 0.1679, 0], ["Mn", "2c", 0, 0, 0.5], ["Ga", "4h", 0, 0.3347, 0.5], ["O", "4i", 0.2571, 0, 0.3134], ["O", "8j", 0.2216, 0.1633, 0.6887]], "relaxed_in": "r²SCAN+U (U = 1.7 eV on Mn)", "starting_structure": "a calculated one from the Alexandria database"}, "ground_state": {"method": "r²SCAN+U", "program": "dft", "energy_above_hull_meV_per_atom": 2, "band_gap_eV": 3.01, "magnetic_order": "antiferromagnetic"}, "run_times": {"this_property": ["HSE06 single point with band energies (22 atoms, 36 k-points, bands at 6 k-points, spin-polarised): 32 s on 16 vCPUs (AMD EPYC)."]}}